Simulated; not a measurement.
{"film": "amorphous SiOₓ with x = 1.75", "guest": "Re", "method": "Plane-wave PAW DFT in our DFT code, at Γ, in fixed periodic cells with one added atom of the guest. Many starts were proposed by a learned potential, and r²SCAN found every structure here, with a cutoff of 330 eV, coarse grids and a held total spin. Energies are single points at those structures, with a free spin and the program's search for lower electronic states, in r²SCAN, r²SCAN+rVV10 and PBEsol at 570 eV, and in HSE06 and DD-PBE0 at 510 eV. (The cutoffs are smooth, and the program's warnings quote their upper ends, 10% higher.) Another method may prefer another site, spin or path than r²SCAN's. DD-PBE0 is PBE0 with 1/ε∞ of exact exchange, here 0.43. A full shell with a wide gap was tested for a magnetic state only in r²SCAN. There is no spin–orbit coupling, and no thermal or zero-point term. A cell's highest filled and lowest empty Kohn–Sham levels are given where they lie at the guest, shifted for its images, which can put them outside the gap.", "cells": "The film is modelled by 5 periodic cells, with no surface, which were chosen from 12 for a low energy and a wide gap. Each was built from chosen groups, with no dangling bond, by Wooten, Winer and Weaire's bond switching on our own rough springs, at a chosen 2.2 g/cm³, so its chemistry is assumed, and a deposited film has more defects. The learned potential PET-MAD-S 1.6 then relaxed each, with or without a brief anneal, and kept whichever of 30 or more local disturbances lowered it, and r²SCAN+rVV10 relaxed it to zero stress. This record uses 2 of them.", "check_against_measurements": "We found no measured energy of solution or charge level to check these against. Ten ions' bonds in silica, two silicate glasses and As₂Se₃ were a mean of 3.7% from those in X-ray absorption, and mostly too long, which missed our mark of 3%. The measured ions have compensating charges nearby, which these lack, and six are in a glass of another composition.", "known_errors": "Cells scatter by a median 0.14 eV, and in 10 trials another seed's first search moved the stablest energy by a mean of 0.15 eV (each about 6% of a typical one), and at worst by 0.65 eV. In cells four times as large, 9 energies at charge +1 moved by a mean of 0.02 eV (about 1%), 16 at +2 by 0.10 eV (2%), and 10 at higher charges by 0.25 eV (5%), and at worst by 0.53 eV. About a tenth of charged sites have a potential that is centred away from the guest, and can be further off. VASP's r²SCAN, at the same structures, differed from 21 energies of solution by a mean of 0.04 eV (1.5%). A search twice as hard found a site over 0.1 eV lower for 16 of 81 charges, and ended that much higher for 3. Real films have rarer and deeper sites, and other defects, than a few small cells do, and their density may differ.", "film_alone": {"atoms_in_a_cell": {"Si": 40, "O": 70}, "density_g_per_cm3": 2.28, "r²SCAN_permittivity_at_Γ_as_a_median_of_three_cells": {"static": 4.16, "optical": 2.35}, "gap_at_Γ_eV": {"r²SCAN": 4.88, "r²SCAN+rVV10": 4.83, "PBEsol": 4.38, "HSE06": 5.78, "DD-PBE0": 8.06}}, "definitions": "An energy of solution is that of moving one atom from its own crystal (hcp Re, relaxed in each semilocal method on a dense mesh), or from the vacuum, to the lowest site found in a cell. Any electrons go to or from the middle of that method's gap. A real contact sets another Fermi level, and each eV higher adds the charge × 1 eV, so a negative energy needn't mean that the metal dissolves. A charge is the whole cell's, and needn't be the guest's oxidation state. Its images are corrected by Kumagai and Oba's scheme. Charges from 0 to +3 were tried. A learned potential relaxed over 100 starts in a cell, in its voids and its bonds, and at each charge r²SCAN relaxed the lowest few and some others. In cell 1 r²SCAN also started from low sites found there for Os. The guest replaces no atom, so a slow reaction with the film could end lower. A charge has values only if r²SCAN leaves no loose electron, hole or spin in the film in at least half of the cells, though the film's own bonds may take up or give a pair of electrons. A level under 0 or over the gap lies in a band. Two of the film's atoms count as bonded up to 0.33 Å over their covalent radii's sum, unless both are Si, Ge, B or P and they share two or more N, O or C neighbours. A bond is listed as broken or made only if their distance also changes by over 0.5 Å, and a metal's contacts with metals, Si or Ge aren't listed.", "stablest_charge_at_mid-gap": {"r²SCAN": "0", "r²SCAN+rVV10": "0", "PBEsol": "0", "HSE06": "0", "DD-PBE0": "0"}, "its_mean_energy_of_solution_eV": {"from_its_crystal": {"r²SCAN": 4.82, "r²SCAN+rVV10": 4.86, "PBEsol": 4.97}, "from_the_free_atom": {"r²SCAN": -2.68, "r²SCAN+rVV10": -3.1, "PBEsol": -3.81, "HSE06": -1.91, "DD-PBE0": -1.36}}, "references'_moments_μB": {"the_free_atom": 5.0}, "mean_charge_levels_over_the_valence_edge_eV": {"r²SCAN": {"+3/+2": -1.22, "+2/+1": -0.2, "+1/0": 1.12}, "r²SCAN+rVV10": {"+3/+2": -1.24, "+2/+1": -0.19, "+1/0": 1.1}, "PBEsol": {"+3/+2": -1.25, "+2/+1": -0.88, "+1/0": 0.89}, "HSE06": {"+3/+2": -0.73, "+2/+1": 0.52, "+1/0": 1.68}, "DD-PBE0": {"+3/+2": 0.37, "+2/+1": 2.18, "+1/0": 2.9}}, "methods_agree_on": {"the_stablest_charge": true, "the_sign_from_its_crystal": true, "the_sign_from_the_free_atom": true}, "by_charge": {"0": {"mean_from_its_crystal_eV": {"r²SCAN": 4.82, "r²SCAN+rVV10": 4.86, "PBEsol": 4.97}, "mean_from_the_free_atom_eV": {"r²SCAN": -2.68, "r²SCAN+rVV10": -3.1, "PBEsol": -3.81, "HSE06": -1.91, "DD-PBE0": -1.36}, "r²SCAN_lowest_sites": {"cell 1": {"from_its_crystal_eV": 4.79, "film's_bonds_changed": {"broken": {"Si–O": 3, "Si–Si": 2}, "made": {"Si–O": 3}}, "neighbours_Å": "O 1.87, Si 2.39, Si 2.42, Si 2.47, Si 2.52", "cell's_moment_μB": 1.0, "guest's_Hirshfeld_moment_μB": 0.71, "highest_filled_level": {"over_the_film's_valence_edge_eV": 1.06, "share_on_the_guest": 0.69}, "lowest_empty_level": {"over_the_film's_valence_edge_eV": 2.48, "share_on_the_guest": 0.52}, "atoms_within_3.6_Å_of_the_guest_xyz": "O -0.55 -1.51 -0.96; Si -0.02 -1.19 2.07; Si -1.80 1.41 0.78; Si 2.38 -0.21 -0.62; Si 0.74 2.33 0.62; Si -1.72 -1.44 -2.11; O 2.24 0.15 -2.21; O -3.05 0.84 -0.15; O 2.83 -1.76 -0.37; O 0.32 -2.80 1.84; O 1.07 -0.62 3.15; O -1.47 -1.26 2.83; O -2.21 1.46 2.38; O -1.07 -0.63 -3.34; O 2.28 2.75 0.28"}, "cell 2": {"from_its_crystal_eV": 4.86, "film's_bonds_changed": "none", "neighbours_Å": "Si 2.18, Si 2.27, Si 2.28, O 2.45, O 2.51", "cell's_moment_μB": 1.0, "guest's_Hirshfeld_moment_μB": 0.88, "highest_filled_level": {"over_the_film's_valence_edge_eV": 1.51, "share_on_the_guest": 0.66}, "lowest_empty_level": {"over_the_film's_valence_edge_eV": 3.48, "share_on_the_guest": 0.72}, "atoms_within_3.6_Å_of_the_guest_xyz": "Si -0.62 -0.34 -2.06; Si -2.09 -0.88 0.19; Si 1.28 1.52 -1.12; O -1.17 -1.71 1.32; O 0.29 1.71 1.81; O 2.29 1.23 0.23; Si 1.94 1.77 1.73; O -1.70 0.67 -2.81; Si -0.92 2.83 1.76; O 2.10 1.21 -2.49; O -3.30 -0.24 1.08; O -0.25 -1.44 -3.19; O -2.84 -1.89 -0.85; O 1.06 3.14 -1.20"}}}, "+1": {"mean_from_its_crystal_eV": {"r²SCAN": 6.15, "r²SCAN+rVV10": 6.18, "PBEsol": 6.28}, "mean_from_the_free_atom_eV": {"r²SCAN": -1.35, "r²SCAN+rVV10": -1.78, "PBEsol": -2.51, "HSE06": -0.7, "DD-PBE0": -0.23}, "r²SCAN_lowest_sites": {"cell 1": {"from_its_crystal_eV": 6.32, "charge_correction_in_that_eV": 0.35, "film's_bonds_changed": {"broken": {"Si–O": 3, "Si–Si": 2}, "made": {"Si–O": 3}}, "neighbours_Å": "O 1.79, Si 2.40, Si 2.46, Si 2.51, Si 2.58", "cell's_moment_μB": 0, "highest_filled_level": {"over_the_film's_valence_edge_eV": -0.33, "share_on_the_guest": 0.69}, "lowest_empty_level": {"over_the_film's_valence_edge_eV": 1.14, "share_on_the_guest": 0.55}, "atoms_within_3.6_Å_of_the_guest_xyz": "O -0.61 -1.24 -1.13; Si -0.15 -1.28 2.03; Si -1.88 1.43 0.69; Si 2.39 -0.18 -0.75; Si 0.67 2.46 0.43; O 2.13 0.20 -2.32; O 0.95 -0.55 2.97; O -3.08 0.87 -0.28; Si -1.84 -1.36 -2.28; O 2.79 -1.73 -0.51; O 0.23 -2.84 1.76; O 0.44 2.74 2.01; O -1.59 -1.30 2.76; O -2.29 1.46 2.28; O 2.22 2.78 0.12"}, "cell 2": {"from_its_crystal_eV": 5.98, "charge_correction_in_that_eV": 0.34, "film's_bonds_changed": {"broken": {"Si–Si": 1}, "made": {"Si–O": 1}}, "neighbours_Å": "Si 2.35, Si 2.35, O 2.36, Si 2.40", "cell's_moment_μB": 2.0, "guest's_Hirshfeld_moment_μB": 1.74, "highest_filled_level": {"over_the_film's_valence_edge_eV": -0.08, "share_on_the_guest": 0.65}, "lowest_empty_level": {"over_the_film's_valence_edge_eV": 1.15, "share_on_the_guest": 0.7}, "atoms_within_3.6_Å_of_the_guest_xyz": "Si -2.20 0.20 0.80; Si -1.64 0.56 -1.59; O 1.18 -1.89 0.77; Si 0.60 2.24 -0.62; O 1.54 2.33 0.74; O -1.17 -0.36 -2.83; O -3.10 -0.15 -0.70; O -2.49 -0.95 1.89; O 1.50 2.16 -1.97; Si 2.74 -1.42 1.25; O 2.29 -0.42 2.41; Si 0.20 -3.00 1.66; O 3.46 -0.61 0.03"}}}, "+2": {"mean_from_its_crystal_eV": {"r²SCAN": 8.79, "r²SCAN+rVV10": 8.78, "PBEsol": 9.34}, "mean_from_the_free_atom_eV": {"r²SCAN": 1.29, "r²SCAN+rVV10": 0.82, "PBEsol": 0.56, "HSE06": 1.67, "DD-PBE0": 1.62}, "r²SCAN_lowest_sites": {"cell 1": {"from_its_crystal_eV": 9.03, "charge_correction_in_that_eV": 1.5, "film's_bonds_changed": "none", "neighbours_Å": "O 2.06, O 2.10, O 2.58, O 2.73", "cell's_moment_μB": 5.0, "guest's_Hirshfeld_moment_μB": 4.31, "lowest_empty_level": {"over_the_film's_valence_edge_eV": 0.74, "share_on_the_guest": 0.78}, "atoms_within_3.6_Å_of_the_guest_xyz": "O -0.82 1.84 0.45; O 0.49 -2.04 -0.11; O -0.03 -1.11 -2.33; O 2.69 0.07 -0.46; O -2.45 0.68 -1.11; O -0.34 -1.67 2.36; Si -2.07 2.22 -0.69; Si 0.46 -2.74 1.44; Si 0.28 -2.60 -1.73; Si -0.11 2.97 1.57; O -2.81 -1.87 -0.94; Si 3.38 0.55 0.97"}, "cell 2": {"from_its_crystal_eV": 8.56, "charge_correction_in_that_eV": 1.41, "film's_bonds_changed": "none", "neighbours_Å": "O 2.07, O 2.11, Si 2.29, Si 2.34", "cell's_moment_μB": 1.0, "guest's_Hirshfeld_moment_μB": 0.91, "highest_filled_level": {"over_the_film's_valence_edge_eV": -1.64, "share_on_the_guest": 0.66}, "lowest_empty_level": {"over_the_film's_valence_edge_eV": 0.11, "share_on_the_guest": 0.57}, "atoms_within_3.6_Å_of_the_guest_xyz": "O 1.40 1.50 0.20; O -1.10 -1.63 0.75; Si -0.91 -0.01 -2.11; Si -2.26 -0.55 0.19; Si 0.99 1.70 -1.43; O -0.15 2.11 2.13; Si 1.42 2.13 1.81; O -2.90 -1.25 -1.11; Si -0.77 -2.61 2.11; O -1.91 1.13 -2.66; O 2.03 1.24 -2.52; O -0.54 -1.03 -3.28; O -3.34 -0.09 1.24; O 1.84 -3.08 0.24"}}}, "+3": {"mean_from_its_crystal_eV": {"r²SCAN": 12.46, "r²SCAN+rVV10": 12.43, "PBEsol": 12.78}, "mean_from_the_free_atom_eV": {"r²SCAN": 4.95, "r²SCAN+rVV10": 4.47, "PBEsol": 4.0, "HSE06": 5.28, "DD-PBE0": 5.28}, "r²SCAN_lowest_sites": {"cell 1": {"from_its_crystal_eV": 12.45, "charge_correction_in_that_eV": 2.98, "film's_bonds_changed": {"broken": {"Si–Si": 1}, "made": {"Si–O": 1}}, "neighbours_Å": "O 2.02, O 2.12, O 2.27", "cell's_moment_μB": 4.0, "guest's_Hirshfeld_moment_μB": 3.54, "lowest_empty_level": {"over_the_film's_valence_edge_eV": -0.48, "share_on_the_guest": 0.79}, "atoms_within_3.6_Å_of_the_guest_xyz": "O -0.21 -0.92 1.79; O 0.79 0.50 -1.91; O 1.73 -1.35 -0.58; Si -0.17 0.68 2.33; Si 2.16 -0.56 -1.98; O -1.96 2.53 -0.57; O 1.26 1.23 2.76; Si -0.23 -2.57 2.27; O 0.94 -3.11 1.29; Si 1.99 -2.91 0.06; O 0.59 3.48 -0.25; Si 0.29 1.50 -3.25"}, "cell 2": {"from_its_crystal_eV": 12.47, "charge_correction_in_that_eV": 3.18, "film's_bonds_changed": {"broken": {"Si–Si": 1}, "made": {"Si–O": 1}}, "neighbours_Å": "O 2.07, O 2.11, Si 2.38, Si 2.48", "cell's_moment_μB": 2.0, "guest's_Hirshfeld_moment_μB": 1.8, "lowest_empty_level": {"over_the_film's_valence_edge_eV": -1.77, "share_on_the_guest": 0.73}, "atoms_within_3.6_Å_of_the_guest_xyz": "O 1.39 1.53 0.11; O -1.28 -1.47 0.81; Si -2.34 -0.35 0.21; Si -1.34 -0.06 -2.09; Si 0.82 1.86 -1.44; O -0.32 2.21 1.87; Si 1.29 2.26 1.72; O -2.86 -0.84 -1.28; O 2.54 -1.14 1.77; O 1.65 -2.87 0.20; O 1.78 1.38 -2.60; Si -0.92 -2.52 2.16; O -0.80 -1.01 -3.25; O -1.99 1.31 -2.60; O 2.03 1.23 2.64"}}}}, "doubts": ["Some of these results are doubtful; see the notes after them."], "notes_on_the_results": {"doubts": ["No lower charge than the stablest was tried.", "At charge +2, the cells' sites rank quite differently in PBEsol and DD-PBE0 than in r²SCAN, so the mean there is probably too high, and its levels unsure.", "At charge +3, the cells' sites rank quite differently in PBEsol than in r²SCAN, so the mean there is probably too high, and its levels unsure."]}, "run_times": ["the guest's starting places, by geometry alone, 2 runs: 9 to 10 s each on 4 vCPUs (AMD EPYC, AMD EPYC 9755).", "relaxations with a learned potential, and not DFT, 16 runs (111 atoms): 5 to 24 s each on one shared H100.", "relaxations at each charge, in r²SCAN at the searches' cutoff, in our DFT code (111 atoms): 291 s on one H200.", "relaxations at each charge, in r²SCAN at the searches' cutoff, in our DFT code, 6 runs (111 atoms): 264 to 2,181 s each on 4 vCPUs (AMD EPYC, AMD EPYC 9755).", "relaxations of the film with the guest taken out, in r²SCAN at the searches' cutoff, in our DFT code, 3 runs (110 atoms): 138 to 412 s each on 4 vCPUs (AMD EPYC 9755).", "single points in r²SCAN, with the search for lower states, in our DFT code, 2 runs (110 atoms): 45 to 94 s each on 8 vCPUs (AMD EPYC 9755).", "single points in r²SCAN, then r²SCAN+rVV10, then PBEsol, with the search for lower states, in our DFT code, 10 runs (110 to 111 atoms): 52 to 552 s each on 8 vCPUs (AMD EPYC, AMD EPYC 9755).", "single points in HSE06, then DD-PBE0, with the search for lower states, in our DFT code, 2 runs (110 atoms): 16 to 18 s each on one H200.", "single points in HSE06, then DD-PBE0, with the search for lower states, in our DFT code, 8 runs (111 atoms): 27 to 63 s each on one H100.", "relaxations at each charge, in r²SCAN at the searches' cutoff, in our DFT code (111 atoms): 271 s on one H100.", "the free atom in r²SCAN, in our DFT code (1 atoms): 25 s on 8 vCPUs (AMD EPYC).", "the free atom in r²SCAN+rVV10, in our DFT code (1 atoms): 38 s on 8 vCPUs (AMD EPYC).", "the free atom in PBEsol, in our DFT code (1 atoms): 18 s on 8 vCPUs (AMD EPYC).", "the free atom in HSE06, in our DFT code (1 atoms): 29 s on 8 vCPUs (AMD EPYC).", "the free atom in DD-PBE0, in our DFT code (1 atoms): 52 s on 8 vCPUs (AMD EPYC).", "the guest's own crystal, relaxed in r²SCAN, in our DFT code (2 atoms): 18 s on 8 vCPUs (AMD EPYC).", "the guest's own crystal, relaxed in r²SCAN+rVV10, in our DFT code (2 atoms): 19 s on 8 vCPUs (AMD EPYC).", "the guest's own crystal, relaxed in PBEsol, in our DFT code (2 atoms): 13 s on 8 vCPUs (AMD EPYC)."]}